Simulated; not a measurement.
{"material": "amorphous Ti₀.₈Sc₀.₂O₁.₉ on Si", "family": "amorphous insulators on silicon, germanium and other cubic channels", "design": {"channel": "Si", "host": "Ti", "guest": "Sc", "share": 0.2, "nitrogen": 0}, "what": "one cell of amorphous Ti₀.₈Sc₀.₂O₁.₉", "formula": "Sc8Ti32O76", "method": "Quenched from the melt with the learned potential PET-MAD, which also gave the vibrations, and relaxed with its cell in r²SCAN (our DFT code). The gap with vibrations is from one snapshot, so its difference from the gap at rest is noisy. A gap is at Γ. It passes over one filled level for every 20 anions, and up to as many empty ones that are spread over fewer than ten atoms. The number of empty levels that are passed over is 0 in r²SCAN, 0 in HSE06, and in dielectric-dependent PBE0 0 at rest and 4 in the snapshot. So those four gaps may not all end on the same level. With no empty level passed over in each, and the same filled ones, the gaps would be 3.36, 4.55, 4.99 and 4.75 eV. Our DFT code is version 0.2.0, and VASP is version 6.6.1, in our patched build r10. PET-MAD gives forces in two ways, as the gradient of its energy and by a quicker direct prediction, which needn't agree with it. This cell was quenched with the gradient, and the glasses in the method's own check against measurements with the direct forces. The optical permittivity is from r²SCAN in VASP.", "check_against_measurements": {"summary": "This method failed its check, against internal photoemission from one group on 12 channels and photoemission from seven groups on silicon. Between channels, a change in the insulator's conduction edge over the channel's valence edge was 0.68 eV off (root mean square), where 0.5 was allowed and predicting no change gives 0.70. A change of insulator was 0.69 eV off for electrons, against 0.64, and 0.87 for holes, against 0.92. Without silica, both were about twice as far off as predicting no change. Against internal photoemission, the conduction edges of insulators other than silica lay 0.5 eV too low on silicon, on average, and 0.5 eV too high on germanium. Barriers for holes were 0.7 eV too high on average, and Al₂O₃'s and HfO₂'s on silicon 0.9 to 2.3 eV too high. Nine of the alloy channels weren't compared, SiGe among them. The channel's gap, which the barrier for electrons subtracts, is unchecked, as are the density, the permittivity and the bonds.", "properties": {}}, "caveats": ["By our own rule, a cell is partly crystallised if its cations' strongest Bragg peak is over half a perfect crystal's. Glassy ones have 0.15 to 0.4 of it, and some lie between.", "The hybrid's gaps of these glasses can miss those of real films by about 2 eV either way. Silica's is 9.9 eV against a measured 8.9 (Afanas'ev and Stesmans, 2000)."], "quench_ps": 14.1, "partly_crystallised": false, "density_g_cm3": 3.412, "optical_permittivity_zz": 4.633, "gap_ev": {"r2scan": 3.357, "hse06": 4.553, "dielectric_dependent_pbe0": 4.992, "dielectric_dependent_pbe0_with_vibrations": 4.964}, "cations": {"Sc": {"anions_around": 5.625, "median_bond_angstrom": 2.099}, "Ti": {"anions_around": 5.312, "median_bond_angstrom": 1.902}}, "largest_force_left_ev_angstrom": 0.047, "structure_from_learned_potential": {"lattice_angstrom": [[11.491, 0.0, 0.0], [0.0, 11.491, 0.0], [0.0, 0.0, 11.491]], "sites_fractional": [["O", 0.601, 0.8816, 0.7958], ["Sc", 0.756, 0.1837, 0.7579], ["O", 0.8284, 0.091, 0.1692], ["O", 0.8764, 0.5228, 0.7187], ["Ti", 0.3311, 0.9151, 0.5155], ["O", 0.2112, 0.0196, 0.2724], ["Ti", 0.7208, 0.7249, 0.2422], ["O", 0.2983, 0.7959, 0.6244], ["Ti", 0.7327, 0.5963, 0.7066], ["O", 0.0256, 0.3709, 0.6962], ["O", 0.4802, 0.2064, 0.5287], ["Ti", 0.944, 0.8099, 0.7927], ["O", 0.3496, 0.4102, 0.4485], ["Ti", 0.7517, 0.6439, 0.9636], ["O", 0.268, 0.5598, 0.7377], ["O", 0.6104, 0.2544, 0.2323], ["Ti", 0.7335, 0.0124, 0.2545], ["Ti", 0.2795, 0.4601, 0.5903], ["O", 0.4348, 0.3889, 0.1406], ["Ti", 0.1347, 0.414, 0.1262], ["O", 0.3489, 0.6458, 0.9241], ["O", 0.41, 0.8725, 0.1504], ["O", 0.8805, 0.5347, 0.9665], ["O", 0.8983, 0.4481, 0.4823], ["O", 0.5676, 0.7355, 0.2583], ["Ti", 0.1254, 0.8653, 0.2833], ["O", 0.9487, 0.6795, 0.5628], ["O", 0.399, 0.2123, 0.3336], ["Ti", 0.2627, 0.6724, 0.0632], ["O", 0.0201, 0.7692, 0.3753], ["O", 0.2938, 0.0753, 0.5192], ["Ti", 0.5202, 0.102, 0.6441], ["O", 0.794, 0.6385, 0.1305], ["O", 0.9941, 0.4467, 0.1846], ["O", 0.0509, 0.1075, 0.5735], ["O", 0.6495, 0.5678, 0.8477], ["O", 0.034, 0.0959, 0.0154], ["Ti", 0.016, 0.2115, 0.6996], ["Ti", 0.2719, 0.1621, 0.2363], ["O", 0.9176, 0.2108, 0.8355], ["O", 0.4615, 0.4197, 0.8975], ["Ti", 0.8765, 0.7618, 0.4442], ["Ti", 0.1499, 0.197, 0.9507], ["O", 0.8536, 0.3231, 0.0373], ["Sc", 0.7367, 0.4702, 0.4198], ["Sc", 0.8723, 0.0737, 0.4975], ["Ti", 0.6259, 0.4018, 0.9154], ["O", 0.878, 0.925, 0.7179], ["O", 0.0858, 0.7639, 0.7253], ["O", 0.5918, 0.2554, 0.709], ["O", 0.4771, 0.6778, 0.7321], ["Sc", 0.7234, 0.8888, 0.6547], ["O", 0.7576, 0.4307, 0.2488], ["O", 0.322, 0.2117, 0.9263], ["Ti", 0.4079, 0.7514, 0.2704], ["Sc", 0.8696, 0.1504, 0.0129], ["O", 0.8216, 0.7092, 0.8248], ["O", 0.6622, 0.4829, 0.0502], ["O", 0.2271, 0.0186, 0.9738], ["O", 0.773, 0.6507, 0.3778], ["Sc", 0.2401, 0.7413, 0.8086], ["Ti", 0.4639, 0.8324, 0.7243], ["O", 0.5458, 0.4885, 0.3117], ["Ti", 0.3617, 0.042, 0.8945], ["Ti", 0.0899, 0.9314, 0.0147], ["O", 0.2236, 0.7653, 0.2188], ["O", 0.7465, 0.058, 0.9078], ["O", 0.134, 0.1632, 0.7973], ["O", 0.6942, 0.789, 0.9925], ["O", 0.4976, 0.0079, 0.9695], ["O", 0.1409, 0.5516, 0.5496], ["O", 0.3543, 0.8823, 0.8273], ["O", 0.1789, 0.7893, 0.9727], ["Ti", 0.5626, 0.3606, 0.5962], ["Ti", 0.4306, 0.2832, 0.0233], ["O", 0.4382, 0.4486, 0.6575], ["O", 0.196, 0.2503, 0.1277], ["O", 0.1687, 0.8961, 0.4629], ["O", 0.6471, 0.9667, 0.1142], ["O", 0.6747, 0.0593, 0.649], ["Ti", 0.3704, 0.5024, 0.2972], ["O", 0.0848, 0.3438, 0.9628], ["Ti", 0.4896, 0.0013, 0.1479], ["Sc", 0.924, 0.3949, 0.8651], ["O", 0.8613, 0.1973, 0.6231], ["Ti", 0.8524, 0.4595, 0.1181], ["O", 0.6674, 0.4851, 0.6008], ["Ti", 0.5976, 0.4086, 0.1906], ["O", 0.97, 0.8832, 0.9265], ["O", 0.3562, 0.6338, 0.379], ["O", 0.7477, 0.3538, 0.8299], ["O", 0.391, 0.8647, 0.386], ["Ti", 0.1268, 0.0658, 0.4407], ["O", 0.0395, 0.8943, 0.1572], ["O", 0.5566, 0.0371, 0.2945], ["Ti", 0.6506, 0.9394, 0.9489], ["O", 0.381, 0.6198, 0.164], ["O", 0.9923, 0.0336, 0.3727], ["O", 0.8248, 0.8998, 0.5045], ["O", 0.7312, 0.1093, 0.3921], ["Ti", 0.314, 0.2399, 0.4752], ["O", 0.793, 0.86, 0.2813], ["O", 0.4862, 0.9363, 0.596], ["Sc", 0.1224, 0.7327, 0.5468], ["O", 0.2409, 0.3132, 0.6076], ["O", 0.184, 0.2147, 0.3801], ["Ti", 0.4109, 0.5482, 0.8041], ["O", 0.4142, 0.0959, 0.7538], ["O", 0.7098, 0.7194, 0.6168], ["O", 0.1703, 0.552, 0.0502], ["Ti", 0.9811, 0.5018, 0.5953], ["O", 0.3994, 0.1387, 0.1269], ["O", 0.2291, 0.4476, 0.2488], ["Ti", 0.5771, 0.1893, 0.3657], ["O", 0.5824, 0.2638, 0.9941], ["O", 0.6402, 0.3232, 0.4544]]}, "structure_after_r2scan": {"lattice_angstrom": [[11.551, 0.11, 0.308], [0.11, 11.123, 0.038], [0.308, 0.038, 11.778]], "sites_fractional": [["O", 0.5934, 0.8958, 0.7851], ["Sc", 0.7661, 0.1783, 0.7476], ["O", 0.8204, 0.093, 0.1618], ["O", 0.8911, 0.5269, 0.7189], ["Ti", 0.3398, 0.909, 0.5063], ["O", 0.211, 0.0292, 0.2814], ["Ti", 0.7232, 0.7098, 0.2509], ["O", 0.3033, 0.795, 0.6235], ["Ti", 0.7421, 0.5849, 0.706], ["O", 0.0355, 0.3623, 0.697], ["O", 0.487, 0.2063, 0.5237], ["Ti", 0.9494, 0.8053, 0.8062], ["O", 0.3347, 0.416, 0.4633], ["Ti", 0.7343, 0.6499, 0.9593], ["O", 0.2829, 0.5551, 0.7581], ["O", 0.609, 0.2685, 0.2252], ["Ti", 0.7151, 0.0155, 0.2401], ["Ti", 0.292, 0.4531, 0.6165], ["O", 0.4364, 0.389, 0.1184], ["Ti", 0.1229, 0.4141, 0.1322], ["O", 0.3646, 0.6467, 0.9325], ["O", 0.4152, 0.8618, 0.1462], ["O", 0.8717, 0.5412, 0.9555], ["O", 0.923, 0.4407, 0.4821], ["O", 0.569, 0.7109, 0.2599], ["Ti", 0.122, 0.8683, 0.2855], ["O", 0.9747, 0.6762, 0.5599], ["O", 0.3945, 0.2274, 0.3358], ["Ti", 0.2687, 0.6714, 0.0701], ["O", 0.0027, 0.7775, 0.3546], ["O", 0.3033, 0.0693, 0.5094], ["Ti", 0.5359, 0.0975, 0.6347], ["O", 0.789, 0.6565, 0.1149], ["O", 0.9746, 0.454, 0.1757], ["O", 0.0894, 0.0897, 0.6002], ["O", 0.644, 0.568, 0.841], ["O", 0.0216, 0.098, 0.0116], ["Ti", 0.0295, 0.1966, 0.7068], ["Ti", 0.26, 0.1786, 0.2477], ["O", 0.9173, 0.2035, 0.8335], ["O", 0.4768, 0.4106, 0.8883], ["Ti", 0.885, 0.7507, 0.4549], ["Ti", 0.1436, 0.1996, 0.96], ["O", 0.8357, 0.3273, 0.0281], ["Sc", 0.7674, 0.4617, 0.4182], ["Sc", 0.8394, 0.073, 0.4933], ["Ti", 0.6365, 0.3969, 0.9163], ["O", 0.8996, 0.9227, 0.7219], ["O", 0.0936, 0.7509, 0.7417], ["O", 0.6076, 0.2489, 0.6913], ["O", 0.4818, 0.6863, 0.7286], ["Sc", 0.7453, 0.8732, 0.6737], ["O", 0.737, 0.465, 0.2433], ["O", 0.3187, 0.2176, 0.9293], ["Ti", 0.4113, 0.7476, 0.2656], ["Sc", 0.8547, 0.1467, 0.0036], ["O", 0.808, 0.7231, 0.8178], ["O", 0.6552, 0.496, 0.0441], ["O", 0.2229, 0.0195, 0.9824], ["O", 0.7841, 0.6443, 0.3842], ["Sc", 0.2432, 0.7353, 0.8241], ["Ti", 0.4593, 0.8436, 0.7178], ["O", 0.5033, 0.4787, 0.3129], ["Ti", 0.3489, 0.0511, 0.8854], ["Ti", 0.0846, 0.933, 0.0201], ["O", 0.2202, 0.7689, 0.2137], ["O", 0.7404, 0.0547, 0.8934], ["O", 0.1414, 0.1586, 0.8107], ["O", 0.6589, 0.7911, 0.9789], ["O", 0.4776, 0.0197, 0.9665], ["O", 0.1572, 0.5453, 0.5742], ["O", 0.3428, 0.8866, 0.8226], ["O", 0.1796, 0.7844, 0.9813], ["Ti", 0.5758, 0.3623, 0.5871], ["Ti", 0.4392, 0.2737, 0.0176], ["O", 0.4542, 0.4543, 0.6535], ["O", 0.1754, 0.2458, 0.1328], ["O", 0.1726, 0.8841, 0.4603], ["O", 0.6343, 0.9833, 0.0988], ["O", 0.6942, 0.0483, 0.634], ["Ti", 0.3403, 0.5049, 0.3174], ["O", 0.0754, 0.3491, 0.9671], ["Ti", 0.4781, 0.0061, 0.1443], ["Sc", 0.9261, 0.3945, 0.8608], ["O", 0.8815, 0.1853, 0.619], ["Ti", 0.8386, 0.47, 0.1064], ["O", 0.6912, 0.4756, 0.5938], ["Ti", 0.58, 0.4253, 0.1908], ["O", 0.9653, 0.8754, 0.9397], ["O", 0.3239, 0.6466, 0.383], ["O", 0.7534, 0.3561, 0.8157], ["O", 0.4053, 0.8659, 0.3761], ["Ti", 0.1277, 0.0624, 0.4548], ["O", 0.0413, 0.9134, 0.1644], ["O", 0.5425, 0.047, 0.2818], ["Ti", 0.6303, 0.9482, 0.9375], ["O", 0.375, 0.6118, 0.174], ["O", 0.9894, 0.0491, 0.3995], ["O", 0.8279, 0.8924, 0.5105], ["O", 0.7113, 0.1057, 0.3822], ["Ti", 0.3148, 0.2392, 0.4831], ["O", 0.7659, 0.8619, 0.2723], ["O", 0.4877, 0.936, 0.5834], ["Sc", 0.1454, 0.7312, 0.5702], ["O", 0.2643, 0.2988, 0.6303], ["O", 0.1818, 0.2215, 0.4002], ["Ti", 0.4295, 0.5516, 0.8118], ["O", 0.4305, 0.0938, 0.7483], ["O", 0.7305, 0.7077, 0.6119], ["O", 0.1793, 0.5466, 0.0556], ["Ti", 0.9976, 0.4955, 0.5962], ["O", 0.3878, 0.148, 0.1338], ["O", 0.2116, 0.4355, 0.2559], ["Ti", 0.5659, 0.1995, 0.3575], ["O", 0.5939, 0.2519, 0.985], ["O", 0.6454, 0.3313, 0.4403]]}, "run_times": ["r²SCAN and HSE06 on the channel's crystal in our DFT code (8 atoms): 26 s on 16 vCPUs (Intel Xeon).", "melt and quench of the insulator on the channel with PET-MAD, 10 runs (220 atoms): 549 to 1,225 s each on 16 vCPUs (AMD EPYC, Intel Xeon).", "r²SCAN relaxation of the stack in our DFT code, 10 runs (220 atoms): 139 to 567 s each on 16 vCPUs (AMD EPYC, Intel Xeon).", "melt, quench and vibrations of the glass with PET-MAD, on its energy's gradient, 6 runs (116 atoms): 4,211 to 4,891 s each on 4 vCPUs (AMD EPYC).", "r²SCAN relaxation of the glass in our DFT code, 6 runs (116 atoms): 177 to 601 s each on 16 vCPUs (AMD EPYC, Intel Xeon).", "levels of the glass in our DFT code, once with HSE06 and twice with dielectric-dependent PBE0, 6 runs (116 atoms): 321 to 1,067 s each on 16 vCPUs (AMD EPYC, Intel Xeon)."]}